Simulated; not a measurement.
{"title": "The residual resistivity of TaSi2 (C40) with Ta on sites of Si, 5.8 for each 100 of all its sites, which is 9% of its Si sites", "composition, at.%": {"Ta": 39.2, "Si": 60.8}, "the perfect crystal": "TaSi2 (C40), P6_222 (180)", "series": ["The residual resistivity of TaSi2 (C40) with Ta on sites of Si", "The residual resistivity of TaSi2 (C40) with defects, about 6 for each 100 of all the crystal's sites", "The residual resistivity of silicides with the other element on sites of Si, about 6 for each 100 of all the crystal's sites"], "method": "The Kubo–Greenwood formula, summed by our own script on the levels and velocities of plane-wave PAW DFT in VASP 6.6.1, in r²SCAN, PBEsol and LDA, all on structures that PBEsol relaxed at 400 eV on 2×2×2 k-points. Each method has one self-consistent run on each cell, on 8 other inequivalent k-points, at 400 eV, with a Gaussian smearing of 0.1 eV and the PBE PAW datasets Si and Ta. The runs have no spin, and no moments were tried. A periodic cell conducts perfectly by itself, so each one's conductivity, as a mean over directions, was summed with an added scattering rate η of 0.1 to 0.5 eV (a Lorentzian's half width), and fitted to 1/(ρ + aη) + cη. The result is the cells' mean ρ, and the extrapolation is our own. The atoms are at rest, so it leaves out phonons, as well as grain boundaries, surfaces, spin–orbit coupling and localisation beyond the cell.", "structures found by": "Three supercells of different shapes each had 63 Ta and 126 Si sites. In each, 11 random Si atoms were replaced by Ta. Each cell was shaken and relaxed on the learned potential PET-MAD, and PBEsol then relaxed its atoms and its cell. The disorder is frozen in, and wasn't annealed. We didn't calculate whether the crystal would hold so much, or would hold it in this form, so a real film may instead have other defects, clusters or a second phase.", "our tests": "We compared about 680 of our results with about 3 defects for each 100 sites, in PBEsol, with the dilute limit by another method and program, which they needn't match exactly. In hosts with ample carriers, about 530 defects with no spin gave a median of 0.99 times that limit, with four fifths between 0.78 and 1.22 times, and all between 0.3 and 2.5. Another 70 weak scatterers, whose limit is under 5 µΩ·cm, gave 0.8 to 2.3 times, and 34 that were run with spin 0.2 to 1.9. In semimetals and other hosts with few carriers, 46 gave 0.1 to 3.3 times. That leaves out the cases that we call unresolved and ten whose guests lay in another place, and no larger amount was compared. The functionals share these errors, so their spread is no bound on them.", "lab check": "This method narrowly passed its lab check on crystals. r²SCAN (or PBEsol, for three with moments) was off by a factor of 1.32 on average, where our limit for passing is 1.35, against the measured residual resistivities of 21 crystals with 2 to 26% of vacancies or solutes. It gave 0.6 to 1.3 times the measured value, but 3.5 times for one nitride whose perfect crystal is unstable. It put in the right order all ten pairs that differ only in amount, and whose measured values differ by over 20%. None had interstitials or exchanged atoms, and none was of NiAl, TiN, Ru, Mo, Rh or Ir.", "results": {"r²SCAN": {"the residual resistivity, in µΩ·cm": 175, "the same from each cell alone, µΩ·cm": [176, 187, 162], "the same from η of 0.2 to 0.6 eV, µΩ·cm": 179, "the same for the perfect crystal, which should give zero, µΩ·cm": 5.6, "states at the Fermi level, per eV and atom": 0.34, "the perfect crystal's states there": 0.34}, "PBEsol": {"the residual resistivity, in µΩ·cm": 172, "the same from each cell alone, µΩ·cm": [173, 183, 161], "the same from η of 0.2 to 0.6 eV, µΩ·cm": 175, "the same for the perfect crystal, which should give zero, µΩ·cm": 6.5, "states at the Fermi level, per eV and atom": 0.37, "the perfect crystal's states there": 0.38}, "LDA": {"the residual resistivity, in µΩ·cm": 173, "the same from each cell alone, µΩ·cm": [174, 183, 162], "the same from η of 0.2 to 0.6 eV, µΩ·cm": 176, "the same for the perfect crystal, which should give zero, µΩ·cm": 6.4, "states at the Fermi level, per eV and atom": 0.37, "the perfect crystal's states there": 0.37}}, "the methods' range, as % of their mean": 2, "the resistivity over the number of defects for each 100 of all the sites, µΩ·cm": {"r²SCAN": 30, "PBEsol": 30, "LDA": 30}, "each element's rough share of the states at the Fermi level within the atoms' spheres, in r²SCAN, %": {"Ta": 87, "Si": 13}, "the relaxed cells, in PBEsol": {"density, g/cm³": 9.92, "the perfect crystal's density, g/cm³": 9.16, "swelling over the perfect crystal with as many sites, % by volume (unsure by 0.5 points or more)": 2.8, "the largest principal strain of any cell against the perfect crystal, at equal volumes, % (unsure by up to 2 points)": 1.2, "rms move of the atoms from their sites, Å": 0.08, "shortest and typical distance from an atom of the first element to the nearest of the second, Å": {"Ta–Ta": [2.64, 2.78], "Ta–Si": [2.55, 2.6], "Si–Si": [2.5, 2.57]}}, "the first cell": {"vectors, Å": [[-11.945, 4.151, 0.01], [2.396, 4.139, -13.39], [-7.152, -12.426, -6.692]], "atoms, Å": [["Si", -9.57, -1.28, -16.71], ["Si", -13.07, -0.65, -14.48], ["Si", -13.05, -4.79, -5.63], ["Si", -11.94, -2.84, -16.8], ["Si", -8.24, -3.52, -14.53], ["Si", -13.15, -7.65, -5.56], ["Si", -7.12, -5.48, -10.06], ["Si", -8.23, -4.83, -12.34], ["Si", -9.55, -6.95, -10.06], ["Si", -5.93, -7.61, -7.8], ["Si", -8.39, -7.62, -12.27], ["Si", -4.75, -1.32, -16.74], ["Si", -8.51, -0.64, -14.5], ["Si", -8.34, -4.81, -5.61], ["Si", -7.14, -2.85, -16.72], ["Si", -3.5, -3.47, -14.48], ["Si", -8.42, -7.64, -5.6], ["Si", -13.21, -0.64, -7.75], ["Si", -11.86, -2.76, -10.02], ["Si", -8.35, -3.44, -7.9], ["Si", -10.76, -3.43, -12.29], ["Si", -10.82, 3.53, -14.44], ["Si", -10.7, -0.6, -5.57], ["Si", -11.92, -2.8, -3.37], ["Si", -6.01, 0.69, -14.48], ["Si", -10.75, -3.42, -5.5], ["Si", -14.33, -1.29, -9.99], ["Si", -6.01, -4.8, -7.8], ["Si", -3.52, -4.77, -12.19], ["Si", -4.77, -6.97, -10.0], ["Si", -13.09, -3.45, -7.79], ["Si", -15.58, -3.48, -12.16], ["Si", -14.33, -1.36, -3.32], ["Si", -3.65, -0.64, -14.5], ["Si", -3.54, -4.8, -5.56], ["Si", -2.37, -2.82, -16.76], ["Si", -15.6, -3.46, -5.61], ["Si", -4.76, -1.33, -10.03], ["Si", -8.43, -0.6, -7.78], ["Si", -5.92, -0.64, -12.25], ["Si", -7.12, -2.84, -10.07], ["Si", -3.54, -3.47, -7.78], ["Si", -5.95, -3.49, -12.28], ["Si", -4.79, -1.34, -3.35], ["Si", -5.99, 3.49, -14.47], ["Si", -5.92, -0.66, -5.57], ["Si", -7.17, -2.82, -3.37], ["Si", -1.16, 0.7, -14.49], ["Si", -6.01, -3.49, -5.58], ["Si", -7.2, 2.78, -10.02], ["Si", -10.81, 3.52, -7.82], ["Si", -8.29, 3.48, -12.23], ["Si", -9.57, 1.25, -10.01], ["Si", -5.91, 0.67, -7.75], ["Si", -7.14, 2.83, -3.38], ["Si", -10.71, 3.51, -1.07], ["Si", -8.3, 3.48, -5.57], ["Si", -9.6, 1.32, -3.4], ["Si", -5.9, 0.64, -1.12], ["Si", -8.41, 0.65, -5.56], ["Si", -11.97, 2.86, -9.96], ["Si", -3.63, -0.67, -7.8], ["Si", -1.14, -0.62, -12.23], ["Si", -2.4, -2.79, -10.03], ["Si", -10.67, 0.65, -7.83], ["Si", -13.1, 0.71, -12.26], ["Si", -3.63, -0.68, -1.13], ["Si", -1.16, -0.66, -5.61], ["Si", -2.37, -2.79, -3.32], ["Si", -8.34, 4.86, -14.54], ["Si", -13.18, 0.71, -5.57], ["Si", -2.39, 2.82, -10.03], ["Si", -6.02, 3.47, -7.81], ["Si", -3.53, 3.46, -12.26], ["Si", -4.77, 1.32, -10.01], ["Si", -1.15, 0.66, -7.81], ["Si", -3.62, 0.68, -12.26], ["Si", -9.52, -9.59, -10.09], ["Si", -13.11, -8.96, -7.79], ["Si", -10.67, -8.95, -12.29], ["Si", -4.78, 1.31, -3.4], ["Si", -1.13, 0.62, -1.19], ["Si", -3.63, 0.67, -5.62], ["Si", -11.92, -5.47, -16.71], ["Si", -7.18, 5.54, -10.02], ["Si", -10.68, -7.63, -14.5], ["Si", -6.04, 4.83, -12.28], ["Si", -11.93, -5.48, -10.08], ["Si", -15.58, -4.78, -7.83], ["Si", -13.12, -4.83, -12.26], ["Si", -14.28, -6.99, -10.04], ["Si", -10.7, -7.56, -7.83], ["Si", -13.16, -7.64, -12.27], ["Si", -9.57, 7.0, -10.03], ["Si", -8.39, -8.94, -14.48], ["Si", 1.26, 3.53, -12.23], ["Si", -0.01, 1.34, -10.04], ["Si", -8.31, 4.84, -7.76], ["Si", -10.81, 4.84, -12.21], ["Si", -16.72, -5.43, -10.0], ["Si", -8.43, -8.93, -7.84], ["Si", -5.88, -8.97, -12.28], ["Si", -7.15, -11.1, -10.06], ["Si", -15.45, -7.58, -7.86], ["Si", -10.81, 4.79, -5.55], ["Si", -14.33, -1.32, -16.71], ["Si", -5.95, -4.87, -14.5], ["Si", -5.95, -8.98, -5.58], ["Si", -13.04, -3.51, -14.49], ["Si", -15.55, -3.45, -18.97], ["Si", -7.11, -5.5, -16.76], ["Si", -10.77, -4.82, -14.48], ["Si", -9.52, -6.92, -16.72], ["Si", -5.9, -7.65, -14.44], ["Si", -1.22, 4.83, -12.31], ["Ta", -15.49, -6.17, -5.64], ["Ta", -10.71, -2.19, -14.59], ["Ta", -9.54, -4.11, -16.64], ["Ta", -10.72, -6.2, -12.29], ["Ta", -8.3, -6.23, -7.84], ["Ta", -7.14, -8.29, -10.06], ["Ta", -10.71, -4.83, -7.79], ["Ta", -10.75, -6.23, -5.49], ["Ta", -5.94, -2.08, -14.5], ["Ta", -4.74, -4.07, -16.74], ["Ta", -13.22, -2.11, -12.22], ["Ta", -10.78, -2.04, -7.69], ["Ta", -9.49, -4.26, -10.17], ["Ta", -9.46, -1.51, -10.06], ["Ta", -10.85, -0.74, -12.28], ["Ta", -13.18, -2.06, -5.57], ["Ta", -8.4, 2.14, -14.51], ["Ta", -7.14, -0.09, -16.73], ["Ta", -9.51, -1.47, -3.36], ["Ta", -5.92, -6.22, -12.23], ["Ta", -3.58, -6.2, -7.8], ["Ta", -14.29, -4.13, -10.01], ["Ta", -5.97, -6.21, -5.58], ["Ta", -1.29, -1.98, -14.5], ["Ta", -11.96, -0.04, -16.85], ["Ta", -10.85, 0.84, -14.51], ["Ta", -8.24, -2.14, -12.37], ["Ta", -5.97, -2.07, -7.8], ["Ta", -4.77, -4.13, -10.01], ["Ta", -8.3, -2.07, -5.67], ["Ta", -3.58, 2.07, -14.5], ["Ta", -4.77, -4.12, -3.34], ["Ta", -10.74, 2.21, -12.14], ["Ta", -8.36, 2.1, -7.78], ["Ta", -7.11, -0.02, -9.92], ["Ta", -8.33, 0.7, -12.25], ["Ta", -10.71, 2.1, -5.68], ["Ta", -8.32, 2.05, -1.23], ["Ta", -7.15, 0.03, -3.32], ["Ta", -3.56, -2.06, -12.27], ["Ta", -1.2, -2.07, -7.8], ["Ta", -12.02, 0.09, -9.94], ["Ta", -3.61, -2.07, -5.58], ["Ta", 1.17, 2.06, -14.39], ["Ta", -11.98, -0.04, -3.36], ["Ta", -11.94, 2.72, -3.32], ["Ta", -5.91, 2.12, -12.24], ["Ta", -3.58, 2.07, -7.82], ["Ta", -2.4, 0.02, -10.03], ["Ta", -5.97, 2.07, -5.58], ["Ta", -10.71, -10.4, -7.94], ["Ta", -2.42, 0.01, -3.41], ["Ta", -8.42, 6.18, -12.25], ["Ta", -13.05, -6.26, -14.48], ["Ta", -4.79, 4.12, -10.02], ["Ta", -15.42, -4.85, -14.46], ["Ta", -13.19, -4.85, -19.02], ["Ta", -15.53, -6.25, -12.15], ["Ta", -13.14, -6.21, -7.86], ["Ta", -11.91, -8.29, -10.08], ["Ta", -1.19, 2.11, -12.26], ["Ta", 1.17, 2.06, -7.83], ["Ta", -9.56, 4.16, -10.0], ["Ta", -1.18, 2.08, -5.6], ["Ta", -5.99, -10.32, -7.83], ["Ta", -9.52, 4.15, -3.34], ["Ta", -5.95, -6.23, -19.07], ["Ta", -15.41, -2.05, -14.33], ["Ta", -14.31, -4.09, -16.74], ["Ta", -4.75, -6.8, -16.67], ["Ta", -10.78, -6.28, -18.94], ["Ta", -8.32, -6.24, -14.5], ["Ta", -7.18, -8.3, -16.69], ["Ta", -8.43, -4.9, -19.0]]}, "run_times": ["relaxations with the learned potential PET-MAD, and not DFT, 4 runs (189 atoms): 22 to 25 s each on 4 vCPUs (AMD EPYC, Intel Xeon).", "PBEsol relaxation, in VASP, 4 runs (189 atoms): 572 to 2,147 s each on 32 vCPUs (AMD EPYC, Intel Xeon).", "r²SCAN single point with optical matrix elements, in VASP, 6 runs (189 atoms): 1,075 to 1,771 s each on 32 vCPUs (AMD EPYC, Intel Xeon).", "PBEsol single point with optical matrix elements, in VASP, 6 runs (189 atoms): 645 to 1,108 s each on 32 vCPUs (AMD EPYC, Intel Xeon).", "LDA single point with optical matrix elements, in VASP, 6 runs (189 atoms): 463 to 1,796 s each on 32 vCPUs (AMD EPYC)."]}